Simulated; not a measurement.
{"formula": "Ca(OH)2", "space_group": "P-3m1", "property": "the optical frequencies, with the atoms that move in each", "method": {"name": "lattice dynamics at Γ, starting from the crystal as relaxed in HSE06+D3", "program": "our DFT code", "run_in": "HSE06+D3", "as_run": ["Our DFT code calculated the vibrations at Γ by perturbation theory in HSE06+D3, for the relaxed crystal."], "in_general": "The harmonic frequencies at the zone centre of the primitive cell are calculated in the ground state's own method and magnetic order, for a metal or an insulator. They leave out the longitudinal shift, anharmonicity and the rest of the zone, so they can't show that a crystal is stable. Against 15 or more crystals' measurements, r²SCAN's and HSE06's highest frequency was typically 2 or 3% off, more if soft. Our DFT code gives the force constants, or VASP the forces on displaced atoms, from which our own scripts take them. The scripts impose the crystal's symmetry and the acoustic sum rule, and find the modes."}, "notes": ["Our DFT code calculated the vibrations at Γ by perturbation theory in HSE06+D3, for the relaxed crystal."], "values": {"lowest_optical_vibration_at_Γ_in_cm⁻¹": 262, "highest_vibration_at_Γ_without_the_longitudinal_shift_in_cm⁻¹": 3873}, "structure": {"cell": {"a": 3.558, "c": 4.749}, "sites": [["Ca", "1a", 0, 0, 0], ["O", "2d", "1/3", "2/3", 0.24], ["H", "2d", "1/3", "2/3", 0.4418]], "relaxed_in": "HSE06+D3", "starting_structure": "a measured one from the Crystallography Open Database"}, "notes_on_the_results": {"notes": ["Optical vibrations at Γ in cm⁻¹, each with the element that has the largest share of its kinetic energy: 262 (×2, 99% O), 288 (×2, 56% O), 352 (×2, 91% H), 355 (51% O), 385 (94% O), 725 (×2, 99% H), 3851 (94% H), 3873 (94% H). In a polar crystal these are the transverse frequencies.", "Each element's frequency in cm⁻¹, if one of its atoms moved in every primitive cell, all in step, with the other atoms held, as a root mean square over sites and directions: Ca 217, O 602 and H 2213. That leaves out the forces between an atom and its own copies, the nearest 3.6 Å away, so an atom that moved alone could be far faster. The root mean square of all the frequencies at Γ, with the three acoustic ones as zero, is 1454 cm⁻¹."]}, "run_times": {"this_calculation": ["Our DFT code, HSE06+D3 DFPT Γ-point phonons with their ground state (5 atoms, 240 k-points): 2.1 min on 16 vCPUs (AMD EPYC)."]}}